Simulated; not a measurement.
{"formula": "PdSn6Bi2", "space_group": "P-62m", "property": "Mössbauer parameters", "of": {"nucleus": "119Sn"}, "method": {"name": "r²SCAN+rVV10", "program": "dft", "known_error": "In our tests its isomer shifts missed 27 measured ones by 0.12 mm/s on average, and its splittings were typically a quarter off, and too large for tin(II)."}, "notes": ["The parameters are for atoms at rest. Velocities are for the γ ray of 23.87 keV. The splitting has the sign of eQVzz, for the excited level's tabulated quadrupole moment Q of −132 mb (Stone, IAEA, INDC(NDS)-0833, 2021). A site's number counts its element's sites in the structure's order.", "The isomer shift is against CaSnO₃ or SnO₂, from the density at the nucleus by a straight line that is fitted to the measured shifts of 27 sites. How well it ranks similar crystals hasn't been tested.", "Spin–orbit coupling is left out, which can move the gradients at and beside Sn and Bi. In our tests it moved some heavy elements' by next to nothing, and Bi's in Bi₂Se₃ by over half.", "Where the asymmetry is near 1, the signs and Vzz's axis say little."], "structure": {"cell": {"a": 8.157, "c": 4.229}, "sites": [["Pd", "1a", 0, 0, 0], ["Sn", "3f", 0.3543, 0, 0], ["Sn", "3g", 0.767, 0, 0.5], ["Bi", "2d", "1/3", "2/3", 0.5]], "relaxed_in": "r²SCAN+rVV10", "starting_structure": "a calculated one from the Alexandria database"}, "values": {"sites": {"Sn1": {"isomer_shift_mm_per_s": 2.92, "quadrupole_splitting_mm_per_s": 0.42, "Vzz_1e21_V_per_m2": -4.5, "asymmetry": 0.93, "Vzz_axis": "at right angles to c (towards a neighbouring Pd)"}, "Sn2": {"isomer_shift_mm_per_s": 2.65, "quadrupole_splitting_mm_per_s": -0.41, "Vzz_1e21_V_per_m2": 4.77, "asymmetry": 0.55, "Vzz_axis": "at right angles to c"}}, "mean_isomer_shift_mm_per_s": 2.79}, "ground_state": {"method": "r²SCAN+rVV10", "program": "dft", "energy_above_hull_meV_per_atom": 121, "magnetic_order": "none"}, "notes_on_the_results": {"notes": ["By Löwdin's projections, Sn1's valence shell holds 1.74 s and 2.29 p electrons, of which the p orbital along the axis of Vzz holds 0.81 electrons, and the two across it 0.74 each on average; Sn2's valence shell holds 1.63 s and 2.39 p electrons, of which the p orbital along the axis of Vzz holds 0.75 electrons, and the two across it 0.82 each on average. These counts move charge from anions to cations, so they compare only between sites with like neighbours, and to about 0.03 electron. In our tests an imbalance of under 0.2 electron followed the gradient poorly. In a few test crystals an s electron was worth about +3.6 mm/s of shift, and a p electron −0.4."]}, "run_times": {"this_property": ["r²SCAN+rVV10 single point with electric field gradients, 2 runs (9 atoms): 15 s (960 k-points) and 21 s (1,900 k-points) on 16 vCPUs (AMD EPYC).", "r²SCAN+rVV10 single point (9 atoms, 432 k-points): 39 s on 4 vCPUs (AMD EPYC).", "Together these used 12 vCPU-minutes."]}}